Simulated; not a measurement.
{"formula": "Sr2AgZn4Al3", "space_group": "P-4m2", "property": "electric field gradients and quadrupole couplings", "method": {"name": "r²SCAN", "program": "dft", "known_error": "In our tests on 74 crystals, 83 quadrupole couplings of various elements lay typically 10% from the measured ones, and within 25% four times in five, though small ones can be far off."}, "notes": ["The gradients are for atoms at rest. Vzz is the tensor's principal value of largest size. A coupling is the size of eQVzz/h, for the isotope's tabulated quadrupole moment Q (Stone, IAEA, INDC(NDS)-0833, 2021). A site's number counts its element's sites in the structure's order.", "At Sr, Ag, Zn1, Zn2 and Zn3, a coarser mesh of k-points may change the gradient by up to a quarter, or by 0.04 × 10²¹ V/m² where it is small."], "structure": {"cell": {"a": 4.447, "c": 10.634}, "sites": [["Sr", "2g", 0, 0.5, 0.2522], ["Ag", "1a", 0, 0, 0], ["Zn", "1c", 0.5, 0.5, 0.5], ["Zn", "1d", 0, 0, 0.5], ["Zn", "2g", 0, 0.5, 0.8697], ["Al", "1b", 0.5, 0.5, 0], ["Al", "2g", 0, 0.5, 0.6278]], "relaxed_in": "r²SCAN", "starting_structure": "a calculated one from the Alexandria database"}, "values": {"sites": {"Sr": {"Vzz_1e21_V_per_m2": 1.41, "asymmetry": 0.79, "isotope": "87Sr", "quadrupole_coupling_size_MHz": 10.4, "highest_NQR_line_MHz": 1.64}, "Ag": {"Vzz_1e21_V_per_m2": 8.92, "asymmetry": 0.0}, "Zn1": {"Vzz_1e21_V_per_m2": -2.69, "asymmetry": 0.0, "isotope": "67Zn", "quadrupole_coupling_size_MHz": 7.93, "highest_NQR_line_MHz": 2.38}, "Zn2": {"Vzz_1e21_V_per_m2": -1.98, "asymmetry": 0.0, "isotope": "67Zn", "quadrupole_coupling_size_MHz": 5.84, "highest_NQR_line_MHz": 1.75}, "Zn3": {"Vzz_1e21_V_per_m2": 2.99, "asymmetry": 0.34, "isotope": "67Zn", "quadrupole_coupling_size_MHz": 8.82, "highest_NQR_line_MHz": 2.59}, "Al1": {"Vzz_1e21_V_per_m2": -0.59, "asymmetry": 0.0, "Vzz_axis": "along c", "isotope": "27Al", "quadrupole_coupling_size_MHz": 2.1, "highest_NQR_line_MHz": 0.631}, "Al2": {"Vzz_1e21_V_per_m2": 0.43, "asymmetry": 0.29, "Vzz_axis": "along c (towards a neighbouring Zn)", "isotope": "27Al", "quadrupole_coupling_size_MHz": 1.51, "highest_NQR_line_MHz": 0.445}}}, "ground_state": {"method": "r²SCAN", "program": "dft", "energy_above_hull_meV_per_atom": 58, "magnetic_order": "none"}, "notes_on_the_results": {"notes": ["By Löwdin's projections, Al1's p orbital along the axis of Vzz holds 0.97 electrons, and the two across it 0.99 each on average; Al2's p orbital along the axis of Vzz holds 0.96 electrons, and the two across it 0.99 each on average. These counts move charge from anions to cations, so they compare only between sites with like neighbours, and to about 0.03 electron. In our tests an imbalance of under 0.2 electron followed the gradient poorly."]}, "run_times": {"this_property": ["r²SCAN single point with electric field gradients (10 atoms, 1,960 k-points): 17 s on 16 vCPUs (AMD EPYC).", "r²SCAN single point with electric field gradients (10 atoms, 864 k-points): 40 s on 4 vCPUs (AMD EPYC).", "r²SCAN single point (10 atoms, 432 k-points): 32 s on 4 vCPUs (AMD EPYC).", "Together these used 9.3 vCPU-minutes."]}}